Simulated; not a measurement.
{"formula": "TlCuHfS3", "space_group": "Cmcm", "property": "lattice thermal conductivity", "of": {"temperature_K": 300}, "method": {"name": "the phonons' Boltzmann equation with three-phonon, four-phonon and isotope scattering, and wave-like tunnelling between branches, on forces from r²SCAN", "program": "The DFT code, phono3py 4.13 and FourPhonon 1.3, with our own scripts for the force constants", "known_error": "In our test of r²SCAN near 300 K on 7 crystals with such strongly damped phonons, it was typically a factor of 1.4 from the measured value, and mostly too low."}, "notes": ["The crystal is taken as perfectly ordered, and any mixing of its elements on one kind of site, as in a solid solution, would usually lower the conductivity, and greatly if their masses differ widely.", "The conductivity is a mean over directions, for the perfect lattice as it is at 0 K, whether or not that survives to this temperature.", "The force constants were fitted to the forces in 118 randomly displaced supercells, with Born charges found by perturbation theory with r²SCAN.", "The strongest bonds set the cubic forces' share, which says little of a loosely held atom.", "The carriers' medians are weighted by the heat that each mode carries, and that of the free path needn't be the product of the other two. These medians follow whichever modes still carry the heat, so more scattering can raise them.", "The carriers' speed along a direction is only its part that way, and the figures that name no direction are of the mean.", "Branches are counted from the lowest at each wavevector.", "The phonons' mesh has 750 wavevectors, and a listed mode's share of the heat is that of all its equivalent wavevectors together. The modes nearest Γ also stand for the longer waves that the mesh misses, so their shares, and those of the lowest frequencies, depend on the mesh. The four-phonon rates are sampled at random, so the lifetime and share of a mode that is scattered mostly that way can be far off.", "Tunnelling between branches is in the conductivity, and is left out of the shares of the heat and of the medians.", "An element's sites are numbered in the order in which the structure lists them.", "Wavevectors q are in the reciprocal axes of the conventional cell. After ≡ comes the shortest equivalent one.", "The vibrations are calculated without spin–orbit coupling, which can shift them with such heavy atoms.", "The remaining notes are on the crystal's structure and ground state.", "r²SCAN puts Cu's and Ag's filled d levels too high, so such a compound's gap is typically 0.6 to 1.1 eV too narrow, and can close."], "caution": "Some of these results are doubtful; see the notes after them.", "structure": {"cell": {"a": 3.704, "b": 14.248, "c": 9.76}, "sites": [["Tl", "4c", 0, 0.2578, 0.25], ["Cu", "4c", 0, 0.5398, 0.25], ["Hf", "4a", 0, 0, 0], ["S", "4c", 0, 0.9409, 0.25], ["S", "8f", 0, 0.3795, 0.5486]], "relaxed_in": "r²SCAN", "starting_structure": "a calculated one from the Materials Project"}, "values": {"conductivity_W_per_m_K": 1.5, "conductivity_by_axis_W_per_m_K": {"a": 2.3, "b": 0.37, "c": 2.0}, "isotopically_pure_conductivity_W_per_m_K": 1.6, "conductivity_in_100_nm_grains_W_per_m_K": 1.4, "conductivity_by_axis_within_one_100_nm_grain_W_per_m_K": {"a": 2.1, "b": 0.3, "c": 1.8}, "frequency_below_which_heat_is_carried_in_100_nm_grains_cm-1": {"50%": 84, "90%": 197}, "percent_of_heat_by_the_lowest_three_branches_in_100_nm_grains": 13, "lattice_thermal_diffusivity_mm2_per_s": 0.86, "isochoric_heat_capacity_MJ_per_m3_K": 1.8, "heat_carriers": {"median_free_path_nm": 6.2, "median_speed_km_per_s": 1.9, "median_lifetime_ps": 2.9, "percent_of_heat_capacity_that_carries_half_the_heat": 4.9}, "heat_carriers_along_the_best_direction": {"median_speed_km_per_s": 1.9, "median_lifetime_ps": 3.1, "percent_of_heat_capacity_that_carries_half_the_heat": 2.9}, "heat_carriers_along_the_worst_direction": {"median_speed_km_per_s": 1.3, "median_lifetime_ps": 13, "percent_of_heat_capacity_that_carries_half_the_heat": 0.09}, "frequency_below_which_heat_is_carried_cm-1": {"50%": 80, "90%": 196}, "percent_of_heat_by_frequency_cm-1": {"0 to 25": 15, "25 to 50": 12, "50 to 75": 20, "75 to 100": 19, "100 to 125": 20, "125 to 150": 2, "150 to 175": 1, "175 to 200": 3, "200 to 225": 2, "225 to 250": 2, "over 250": 4}, "percent_of_heat_by_branch": {"1": 4, "2": 8, "3": 6, "4": 1, "5": 2, "6": 1, "7 to 36": 77}, "modes_that_carry_the_most_heat": [{"branch": 3, "at": "q = (1/15, 0, 0)", "equivalent_wavevectors": 2, "frequency_cm-1": 23, "speed_km_per_s": 3.1, "lifetime_ps": 41, "percent_of_heat": 2.5}, {"branch": 2, "at": "q = (0, 0, 1/5)", "equivalent_wavevectors": 2, "frequency_cm-1": 14, "speed_km_per_s": 1.9, "lifetime_ps": 71, "percent_of_heat": 1.8}, {"branch": 3, "at": "q = (0, 1/5, 0)", "equivalent_wavevectors": 2, "frequency_cm-1": 13, "speed_km_per_s": 2.8, "lifetime_ps": 38, "percent_of_heat": 1.3}, {"branch": 3, "at": "q = (1/15, 1/5, 0)", "equivalent_wavevectors": 4, "frequency_cm-1": 26, "speed_km_per_s": 2.8, "lifetime_ps": 13, "percent_of_heat": 1.0}, {"branch": 2, "at": "q = (1/15, 1/5, 0)", "equivalent_wavevectors": 4, "frequency_cm-1": 14, "speed_km_per_s": 1.7, "lifetime_ps": 31, "percent_of_heat": 0.9}, {"branch": 1, "at": "q = (1/15, 1/5, 1/5)", "equivalent_wavevectors": 8, "frequency_cm-1": 17, "speed_km_per_s": 1.4, "lifetime_ps": 20, "percent_of_heat": 0.8}, {"branch": 2, "at": "q = (1/15, 0, 0)", "equivalent_wavevectors": 2, "frequency_cm-1": 13, "speed_km_per_s": 1.8, "lifetime_ps": 31, "percent_of_heat": 0.6}, {"branch": 2, "at": "q = (1/15, 2/5, 0)", "equivalent_wavevectors": 4, "frequency_cm-1": 20, "speed_km_per_s": 1.6, "lifetime_ps": 32, "percent_of_heat": 0.6}], "heat_capacity_weighted_anharmonic_linewidth_percent_of_frequency": 5.1, "that_linewidth_without_four_phonon_scattering_percent": 2.8, "cubic_forces_at_classical_thermal_displacements_percent_of_harmonic": 21, "four_phonon_percent_of_heat_carrying_phonons_scattering": 22, "tunnelling_percent_of_conductivity": 12}, "ground_state": {"method": "r²SCAN", "program": "dft", "energy_above_hull_meV_per_atom": 0, "magnetic_order": "none"}, "notes_on_the_results": {"notes": ["The conductivity would be 36% higher without four-phonon scattering, and 3% lower in the relaxation-time approximation.", "Our own correction for the longest sound waves, which phono3py's mesh samples poorly, gives 4% of the conductivity.", "The grains' walls are taken to scatter every phonon. The conductivity in grains includes 0.19 W/(m K) of tunnelling, which was calculated again with the walls' scattering added to the modes' widths. The values by axis within one grain include tunnelling.", "Tunnelling isn't calculated again for the mean values without four-phonon scattering and with one isotope of each element, but is held at 0.19 W/(m K).", "By the fitted force constants, the lowest optical mode at Γ is 29 cm⁻¹, moving the atoms mostly along a, with 99% of its kinetic energy on Tl; and the lowest mode of the waves that double the cell, at the zone-boundary point q = (1, 0, 0) ≡ (0, 1, 0), is 22 cm⁻¹, moving the atoms mostly along c, with 57% of its kinetic energy on Hf, 18% on S (10% on S2), 15% on Tl and 10% on Cu. Under 40 cm⁻¹ the fit can be off by tens of cm⁻¹, and can hide a weak instability. A mode can be low because its atoms are heavy, so these shares needn't show which atom is held most loosely.", "At 300 K its phonons are strongly damped. Heat then also shifts their frequencies, which is left out, and can change the value by a third or more.", "A separate calculation of its harmonic spectrum, by frozen waves, found no imaginary mode at its own wavevectors."]}, "run_times": {"this_property": ["Drawing of randomly displaced supercells: 2 s on 4 vCPUs (AMD EPYC).", "r²SCAN single point, 104 runs: from 8 s (36 atoms, 10 k-points) to 62 s (60 atoms, 24 k-points) on 16 vCPUs, summing to 34 min.", "r²SCAN single point, 18 runs: from 24 s (36 atoms, 2×2×2 k-mesh) to 76 s (48 atoms, 5 k-points) on 4 vCPUs (AMD EPYC), summing to 11 min.", "r²SCAN DFPT permittivity and Born charges with their ground state (12 atoms, 120 k-points, further k-points of its own for the field's response): 64 s on 16 vCPUs (AMD EPYC).", "phono3py and FourPhonon, phonon Boltzmann transport with three-phonon scattering and randomly sampled four-phonon processes, after a fit of force constants to given forces (12 atoms, 750 three-phonon q-points): 4.5 min on 16 vCPUs (AMD EPYC).", "Together these used 11 vCPU-hours."]}}